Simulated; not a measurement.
{"fragment": "CHCCH", "formula": "C3H2", "face": "Ru(10-11)", "about": "Part of a network of reactions for the thermal atomic layer deposition of Ru on itself. The slab was cut from the crystal at rev-vdW-DF2's lattice (a = 2.711, c = 4.276 Å), and is 6.5 Å thick, with its lowest 50% of atoms held. In rev-vdW-DF2 its surface energy is 10% above that of the lowest face that was tried, (0001). In rev-vdW-DF2's tests of this slab with Cl, CO and an adatom, a finer k-mesh than the energies' moved an energy of adsorption by up to 0.02 eV (1.0%), a wider cell (where the site was the same) by 0.008 eV (0.4%), and more held layers by 0.09 eV (4.8%), where the percentages are of those energies' mean size.", "method": "Plane-wave PAW DFT. rev-vdW-DF2 made the structures and vibrations, from starts that learned potentials proposed, and r²SCAN+rVV10, optB88-vdW and RPBE are single points on those structures. optB88-vdW is close kin to rev-vdW-DF2, so their agreement shows little, and RPBE has no dispersion, so it binds large fragments too weakly. A star marks what is adsorbed. Each fragment is alone in its cell on a clean face, where a film that grows is crowded and rough. Energies are electronic, with no zero-point energy unless they say so. The slab is Ru56, with its lowest 28 atoms held, in a cell of 0.93 nm² by 22.5 Å, with a dipole correction. Its k-mesh is 2×2 shifted for structures and 3×3 for energies, which are extrapolated from a Gaussian smearing of 0.2 eV. Each energy had a search for lower electronic states. rev-vdW-DF2's also tested for a magnet, and the other methods have spin only where it found one. Free molecules and solids were relaxed in rev-vdW-DF2 too, in cells and meshes of their own, and each method has one cutoff for them and the slab. Atoms count as bonded within 1.22 times the sum of their covalent radii plus 0.1 Å, and hollows of different stacking aren't told apart. Wavenumbers are with the slab held still, so by the reduced mass the stretch of a bond to one of its atoms is too low, by up to about half where that atom is much the lighter.", "search": "The learned potential PET-MAD relaxed 112 starts, which were made by docking it at random sites. It then tried 64 changes to the lowest. Another learned potential relaxed 144 more starts. DFT relaxed 3 of the proposed structures.", "known_errors": ["Against 9 binding energies of H, O and small molecules on Ru, Rh and Ir, derived from measurements, the mean absolute error was 0.33 eV (29% of the mean size) in rev-vdW-DF2, 0.49 (43%) in r²SCAN+rVV10, 0.33 (29%) in optB88-vdW and 0.29 (25%) in RPBE. In rev-vdW-DF2, all of them were too strong. RPBE's error is mostly that of NH₃ and two alkanes, which it binds too weakly or not at all. In rev-vdW-DF2, 7 differences between them of over 0.2 eV (0.61 on average) were 25% off, and 100% had the right sign. So rev-vdW-DF2 missed our pass mark (0.2 eV and 25%, with differences under 50% off and 85% right in sign). Trends between faces are barely tested. No measured case had a halogen, a precursor or a large ligand, or was on Mo or a compound.", "A random 75 early fragments were searched again, about three times as hard and from another seed. In rev-vdW-DF2 that found a state over 0.1 eV lower (3% of a mean formation energy) in 6 of them, by at most 0.8 eV. The larger ones among them had had about 50 to 65 starts on PET-MAD, where later ones have 112."], "first_starts_that_became_something_else_on_PET-MAD": {"CHCC* + H*": 3}, "formation_energy_eV": {"reaction": "3 CH4(g) → CHCCH* + 5 H2(g)", "rev-vdW-DF2": 2.2, "r²SCAN+rVV10": 2.46, "optB88-vdW": 2.38, "RPBE": 3.37, "range": "1.17 eV, 45% of their mean size (0.26 eV without RPBE)", "signs": "agree"}, "in_rev-vdW-DF2": {"bonded": "C to 2 Ru (×2); C to 3 Ru", "bonds_to_the_slab_Å": {"C1–Ru(s)": [2.09, 2.09], "C3–Ru(s)": [2.09, 2.1], "C4–Ru(s)": [2.13, 2.26, 2.29]}, "own_bonds_Å": {"C1–H2": 1.1, "C1–C3": 1.41, "C3–C4": 1.39, "C4–H5": 1.1}, "bader_charge_e": -0.79, "bader_charges_e": {"C1": -0.29, "H2": 0.08, "C3": -0.33, "C4": -0.34, "H5": 0.09}, "work_function_eV": {"clean": 5.2, "with_it": 4.77}, "d_band_centre_of_the_bonded_atoms_when_clean_eV": -1.38, "largest_move_of_a_slab_atom_Å": 0.11, "wavenumbers_cm-1": "156 198 363 383 414 467 536 629 725 860 928 1012 1440 2962 2997", "poses_and_their_eV_above_it_on_the_structures_mesh": [["C to 2 Ru (×2); C to 3 Ru", 0.0], ["C to 2 Ru (×3)", 0.2]], "structure_Å": "C1 0.00 0.00 1.47; H2 -0.43 0.01 2.48; C3 1.38 -0.01 1.19; C4 2.74 0.02 1.47; H5 3.17 0.04 2.48; Ru(s) -0.62 -1.43 0.08; Ru(s) -0.62 1.43 0.08; Ru(s) 2.09 1.37 -0.23; Ru(s) 2.09 -1.37 -0.23; Ru(s) 4.33 0.00 0.05"}, "run_times": ["a search for a fragment's poses with the learned potential PET-MAD (61 atoms): 327 s on 16 vCPUs (AMD EPYC).", "relaxations with a learned potential, and not DFT (61 atoms): 16 s on one shared H100.", "rev-vdW-DF2 relaxation of a slab, 4 runs (56 to 61 atoms): 27 to 229 s each on 16 vCPUs (AMD EPYC).", "rev-vdW-DF2 single point on a slab, with a search for lower electronic states, 3 runs (56 to 61 atoms): 19 to 243 s each on 16 vCPUs (AMD EPYC).", "r²SCAN+rVV10 single point on a slab, with a search for lower electronic states, 2 runs (56 to 61 atoms): 134 to 135 s each on 16 vCPUs (AMD EPYC).", "optB88-vdW single point on a slab, with a search for lower electronic states, 2 runs (56 to 61 atoms): 45 to 73 s each on 16 vCPUs (AMD EPYC).", "RPBE single point on a slab, with a search for lower electronic states, 2 runs (56 to 61 atoms): 31 to 65 s each on 16 vCPUs (AMD EPYC, Intel Xeon).", "rev-vdW-DF2 force constants of an adsorbate by finite differences in the DFT code (61 atoms): 502 s on 16 vCPUs (Intel Xeon)."]}